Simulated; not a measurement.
{"formula": "Bi2WO6", "space_group": "Aea2", "property": "relaxed structure and ground state", "method": {"name": "PBE+U (U = 6.2 eV on W)", "program": "dft", "in_general": "The crystal is relaxed with density functional theory in a plane-wave PAW code, using PBE+U, with spin. That is PBE, a GGA functional, with Dudarev's U of 2.4 eV on V, 2.8 eV on Cr, 3.9 eV on Mn, 3.5 eV on Fe, 3.32 eV on Co, 6.2 eV on Ni, 4.38 eV on Mo and 6.2 eV on W. DFT starts from a learned potential's guess (PET-MAD or PET-OMat) where that lies near the starting structure, and from the starting structure too where the guess goes far. A few collinear magnetic orders are tried wherever a moment survives, and the relaxation keeps the starting symmetry unless such an order, or an order of the orbitals, lowers it. All this is at 0 K, for perfectly ordered crystals, without zero-point energy, spin–orbit coupling or long-range dispersion forces. Each U acts on the metal's d orbitals, made orthogonal to its neighbours' orbitals. The values are those that Wang et al. use (2021, Sci. Rep. 11, 15496), but we refitted V's, Cr's and Fe's to measured enthalpies, since theirs act on other orbitals and are too strong on these. With a U the d electrons can settle in several states. So where a magnetic ion's electrons have a choice of orbitals, or a magnet has little or no gap, the DFT code searches for the lowest state within the cell. Where its orbitals have less symmetry than the crystal, the atoms are free to follow.", "caveats": ["Spin–orbit coupling, which is left out, may narrow this gap. In our tests on 266 insulators with bismuth, pooled over methods from PBE and r²SCAN to hybrids and G₀W₀, it took 0.45 eV off the gap in the median, and up to 1.7.", "The reference energies of O₂, F₂, Cl₂ and each metal with a U, and most values of U, were fitted to measured formation enthalpies, which may have included this crystal's."]}, "values": {"volume_Å3_per_atom": 14.6, "density_g_per_cm3": 8.82, "formation_energy_eV_per_atom": -1.894, "band_gap_eV": 2.58, "least_direct_gap_eV": 2.58, "magnetic_order": "none"}, "structure": {"cell": {"a": 5.544, "b": 16.931, "c": 5.6}, "sites": [["Bi", "8b", 0.0267, 0.1742, 0], ["W", "4a", 0, 0, 0.4496], ["O", "8b", 0.0886, 0.1045, 0.3746], ["O", "8b", 0.235, 0.2498, 0.7143], ["O", "8b", 0.2408, 0.4766, 0.1562]], "relaxed_in": "PBE+U (U = 6.2 eV on W)", "starting_structure": "a measured one from the Crystallography Open Database", "before_relaxation": {"space_group": "Pca2_1", "cell": {"a": 5.434, "b": 16.432, "c": 5.456}, "sites": [["Bi", "4a", 0.0141, 0.0747, 0], ["Bi", "4a", 0.0261, 0.5803, 0.488], ["W", "4a", 0.0016, 0.7512, 0.015], ["O", "4a", 0.045, 0.1388, 0.595], ["O", "4a", 0.071, 0.6435, 0.078], ["O", "4a", 0.205, 0.7651, 0.771], ["O", "4a", 0.212, 0.265, 0.848], ["O", "4a", 0.238, 0.999, 0.282], ["O", "4a", 0.241, 0.5032, 0.773]]}}, "measured": ["The calculation began from the structure of COD 2108252 (Okudera et al., Acta Crystallographica B, 2018, doi:10.1107/S2052520618006133)."], "notes_on_the_results": {"notes": ["Relaxed Bi₂WO₆: space group Aea2, 18 atoms in the primitive cell, 14.60 Å³ per atom, 8.82 g/cm³", "The crystal began in space group Pca2_1 with 36 atoms in the primitive cell, and ended within 0.03 Å of this higher symmetry.", "Neighbours: Bi has 6 O at 2.20 to 2.61 Å [1 more O at 3.13 Å]. W has 6 O (2 at 1.81, 2 at 1.88 and 2 at 2.22 Å) [WO₆ octahedron, uneven bonds, angles 80 to 101°]. O1 has 1 W at 1.88 Å and 2 Bi at 2.43 and 2.54 Å. O2 has 4 Bi at 2.20 to 2.61 Å. O3 has 2 W at 1.81 and 2.22 Å (156° apart). The shortest Bi–Bi distance is 3.74 Å, Bi–W 3.88 Å and W–W 3.94 Å.", "DFT ends in this structure both from the starting structure and from a learned potential's guess.", "Formation energy: −1.894 eV per atom, from rhombohedral Bi (space group R-3m), W's fitted energy and O₂'s fitted energy.", "Magnetism: no moments survive from a start with parallel spins.", "Occupations of the d shells' natural orbitals, out of 1 for each spin, with U = 6.2 eV on W: W, 0.39, 0.37, 0.35 × 2, 0.32 in both spins.", "Band gap (PBE+U): 2.58 eV, direct, at the zone-boundary point k = (0, 1, 0). Spin–orbit coupling, which is left out, may narrow this gap. In our tests on 266 insulators with bismuth, pooled over methods from PBE and r²SCAN to hybrids and G₀W₀, it took 0.45 eV off the gap in the median, and up to 1.7. Here k is in the reciprocal axes of the conventional cell."]}, "run_times": {"this_calculation": ["The learned potential PET-MAD, first guess at the structure, which DFT may not use (36 atoms): 10 s on 4 vCPUs (AMD EPYC).", "PBE+U single point, 4 runs: from 19 s (18 atoms, 36 k-points, spin-polarised) to 63 s (36 atoms, 18 k-points, spin-polarised) on 4 vCPUs (AMD EPYC), summing to 2.8 min.", "PBE+U relaxation, 3 runs (36 atoms): from 42 s (100 k-points, 2 steps) to 74 s (18 k-points, 10 steps) on 16 vCPUs (Intel Xeon), summing to 3.0 min.", "PBE+U relaxation, 2 runs: 10 s (18 atoms, 36 k-points, 2 steps) and 71 s (36 atoms, 12 k-points, 9 steps) on 4 vCPUs (AMD EPYC).", "PBE+U single point with band energies (18 atoms, 200 k-points, bands at 44 k-points): 19 s on 16 vCPUs (Intel Xeon).", "PBE+U single point with band energies, 2 runs (18 atoms, 200 k-points): 22 s (bands at 4 k-points) and 24 s (bands at 8 k-points) on 4 vCPUs (AMD EPYC).", "Together these used 73 vCPU-minutes."]}}